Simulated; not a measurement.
{"formula": "PdGaTeO6", "space_group": "C2/c", "property": "Bader charges", "method": {"name": "r²SCAN, with Bader's analysis of the density", "program": "our DFT code", "known_error": "In our tests on over 100 crystals, our DFT code's and VASP's mean charges of an element differed by 0.01 e in the median, and by about 0.3 e at most, in perchlorates, where our DFT code's match a calculation with all the electrons."}, "notes": ["A Bader charge is not an oxidation state: in a salt it's usually smaller, and in an alloy it also counts how the atoms share the space.", "Our own script averages the atoms' charges, and gives any maximum of the density on a bond between two like atoms of a non-metal or metalloid to those atoms.", "The values leave out spin–orbit coupling.", "The remaining notes are on the crystal's structure and ground state.", "r²SCAN can choose the wrong magnetic order, or give one to a crystal that really has none."], "caution": "The crystal's structure or ground state is in some doubt; see the notes after the results.", "values": {"mean_charges_e": {"Pd": 1.42, "Ga": 2.02, "Te": 3.4, "O": -1.14}, "mean_basin_volumes_Å3": {"Pd": 12.9, "Ga": 6.8, "Te": 8.6, "O": 11.7}}, "structure": {"cell": {"a": 5.066, "b": 8.827, "c": 8.839, "beta": 91.9}, "sites": [["Pd", "4a", 0, 0, 0], ["Ga", "4e", 0, 0.3452, 0.25], ["Te", "4e", 0, 0.6792, 0.25], ["O", "8f", 0.1503, 0.4872, 0.8695], ["O", "8f", 0.1743, 0.1639, 0.8715], ["O", "8f", 0.189, 0.1888, 0.3639]], "relaxed_in": "r²SCAN", "starting_structure": "a calculated one from the Alexandria database"}, "ground_state": {"method": "r²SCAN", "program": "our DFT code", "energy_above_hull_meV_per_atom": 85, "magnetic_order": "ferromagnetic", "kind_of_order_is_decided_in_this_method": false}, "notes_on_the_results": {"notes": ["The remaining notes are on the crystal's structure and ground state.", "The crystal's relaxation began in space group P-31c with 18 atoms in the primitive cell, and didn't keep that symmetry.", "The magnetic order is undecided, since the lowest states are too close to rank with confidence.", "The gap depends on the order: in r²SCAN and on the same k-points, another state, with opposed spins and no net moment, has a gap that is 0.27 eV wider.", "Without a U, the gap in r²SCAN of a compound with moments on an open d shell can be several times too narrow."]}, "run_times": {"this_property": ["Our DFT code, r²SCAN single point with Bader charges (36 atoms, 100 k-points, spin-polarised): 1.8 min on 16 vCPUs (AMD EPYC)."]}}